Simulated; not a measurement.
{"formula": "La4GeAs2", "space_group": "I-42d", "property": "Bader charges", "method": {"name": "r²SCAN+rVV10, with Bader's analysis of the density", "program": "our DFT code", "known_error": "In our tests on over 100 crystals, our DFT code's and VASP's mean charges of an element differed by 0.01 e in the median, and by about 0.3 e at most, in perchlorates, where our DFT code's match a calculation with all the electrons."}, "notes": ["A Bader charge is not an oxidation state: in a salt it's usually smaller, and in an alloy it also counts how the atoms share the space.", "Our own script averages the atoms' charges, and gives any maximum of the density on a bond between two like atoms of a non-metal or metalloid to those atoms.", "Electrons between the atoms, as in an electride, count as an atom's unless the density has a maximum there."], "values": {"mean_charges_e": {"La": 1.35, "Ge": -1.87, "As": -1.77}, "mean_basin_volumes_Å3": {"La": 24.3, "Ge": 33.7, "As": 32.9}}, "structure": {"cell": {"a": 9.233, "c": 9.234}, "sites": [["La", "16e", 0.0659, 0.1813, 0.307], ["Ge", "4a", 0, 0, 0], ["As", "8d", 0.3742, 0.25, 0.125]], "relaxed_in": "r²SCAN+rVV10", "starting_structure": "a calculated one from the Alexandria database"}, "ground_state": {"method": "r²SCAN+rVV10", "program": "our DFT code", "energy_above_hull_meV_per_atom": 14, "magnetic_order": "none"}, "run_times": {"this_property": ["Our DFT code, r²SCAN+rVV10 single point with Bader charges (14 atoms, 256 k-points): 24 s on 16 vCPUs (AMD EPYC)."]}}